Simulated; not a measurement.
{"formula": "PaIrS4", "space_group": "Cccm", "property": "band gap", "method": {"name": "HSE06, without phonons or spin–orbit coupling, but for the values that name the coupling", "program": "dft", "known_error": "In our three tests on gaps that end in an empty f level, HSE06 without spin–orbit coupling lay 0 to 1.1 eV above the measured optical gap."}, "notes": ["In our tests on eight semiconductors of Ru or Ir, HSE06's gaps were 0.3 eV wider than measured on average, and r²SCAN's were the nearer in six.", "The change that spin–orbit coupling makes to the gap is from HSE06 made self-consistent with it.", "Coordinates of k are in the reciprocal axes of the conventional cell.", "The remaining notes are on the crystal's structure and ground state.", "Few compounds of Pa have been made, so a missing competing phase is likelier than usual."], "values": {"band_gap_eV": 1.63, "gap_type": "indirect", "valence_top_at": "Γ", "conduction_bottom_at": "zone-boundary point k = (0, 1, 0)", "least_direct_gap_eV": 1.66, "least_direct_gap_at": "Γ", "band_gap_with_spin_orbit_eV": 1.71, "gap_type_with_spin_orbit": "indirect, but nearly direct", "least_direct_gap_with_spin_orbit_eV": 1.73}, "structure": {"cell": {"a": 7.687, "b": 9.59, "c": 7.274}, "sites": [["Pa", "4e", 0.25, 0.25, 0], ["Ir", "4a", 0, 0, 0.25], ["S", "8h", 0, 0.2532, 0.25], ["S", "8l", 0.2047, 0.9797, 0]], "relaxed_in": "r²SCAN", "starting_structure": "a calculated one from the Alexandria database"}, "ground_state": {"method": "r²SCAN", "program": "dft", "energy_above_hull_meV_per_atom": 33, "band_gap_eV": 0.92, "band_gap_with_spin_orbit_eV": 0.96, "magnetic_order": "none"}, "run_times": {"this_property": ["HSE06 single point with band energies, 2 runs (12 atoms): 38 s (3×3×3 k-mesh, bands at 1 k-point) and 2.6 min (64 k-points, bands at 2 k-points) on 16 vCPUs (Intel Xeon).", "HSE06+SOC single point with band energies (12 atoms, 3×3×3 k-mesh, bands at 1 k-point): 5.8 min on 16 vCPUs (Intel Xeon).", "Together these used 2.4 vCPU-hours."]}}